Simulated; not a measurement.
{"material": "amorphous SiO₂/largely crystalline HfO₂ with an oxide layer of 50% Be and 50% Zr", "family": "dipole layers between amorphous silica and largely crystalline hafnia", "design": {"dopant": "Zr", "codopant": "Be", "share": 50}, "added_cations_1e14_per_cm2": {"Be": 3.63, "Zr": 3.63}, "method": "Learned potentials made this structure. NEP89 quenched the two films, and PET-MAD relaxed them, and then, with every mass set to 25 u, melted the middle of the stack at 5000 K, held it at 3200 K for 4.5 ps, cooled it to 1400 K in 9 ps and then to 100 K, and relaxed it. r²SCAN at 500 eV (PAW, Γ point, dipole correction) then relaxed it for up to 12 steps, towards 0.12 eV/Å. Atoms tagged 0 stayed where the potentials put them, and those tagged 2 moved as one body. The undoped stacks' and crystalline oxides' values were calculated beforehand in the DFT code, with the same PAW files. A threshold shift is the vacuum step of a blank, which is the same stack with a layer of HfO₂, less this stack's.", "check_against_measurements": "This method missed its check: for six elements, differences between mean shifts were 0.32 V off, where 0.25 was allowed and predicting no change gives 0.44. That supports a large change's direction, and not its size. The other quantities are unchecked. No measured shift was compared for Be. No measured shift was compared for Zr.", "limits": "There is no silicon channel, gate metal or fixed charge, and the layer was put at the interface by hand. The potentials have no explicit long-range electrostatics. PET-MAD's energies favour large dipoles more than r²SCAN's do, so it probably exaggerates differences between layers. The slab's free faces can set its gap. The melt's height is fixed by an assumed volume for each oxide, which the added thickness mostly repeats.", "note": "This is one small glass. Its step scatters from glass to glass by 0.6 to 1.2 V, depending on the layer, so only the mean of many is a prediction. A state's shares are as the DFT code divides it among the atoms, and another division would give other shares.", "zero_of_the_shifts": "The blank only adds HfO₂ to HfO₂, which should shift nothing, yet its vacuum step lies 0.26 ± 0.05 V from that of the stack with no layer, for an unknown cause. So the zero of these shifts is unsure by about that much, and those from the blank were mostly more negative than the measured ones.", "threshold_shift_of_all_cells_V": {"mean": 0.034, "standard_error": 0.067, "cells": 128, "mean_from_the_stack_with_no_layer": 0.299}, "r2SCAN": {"vacuum_step_hafnia_less_silica_eV": -1.908, "slab_gap_eV": 4.319, "highest_filled_state_shares": {"O": 0.94, "Si": 0.01, "Hf": 0.03, "Be": 0.01, "Zr": 0.01}, "lowest_empty_state_shares": {"O": 0.39, "Si": 0.0, "Hf": 0.6, "Be": 0.0, "Zr": 0.0}, "threshold_shift_V": 0.086, "largest_force_left_eV_per_angstrom": 0.41, "dopants": {"Be": {"effective_coordination_number": 3.1, "oxygen_bond_angstrom": 1.58, "share_of_its_oxygens_on_Si": 0.6, "share_of_its_oxygens_on_Hf": 0.6}, "Zr": {"effective_coordination_number": 4.66, "oxygen_bond_angstrom": 2.021, "share_of_its_oxygens_on_Si": 0.41, "share_of_its_oxygens_on_Hf": 0.47}}, "Si_O_Si_bridges": 42, "oxygens_on_one_Si": 13, "O_O_bonds": 0}, "structure_from_the_learned_potentials": {"cell_angstrom": [10.5, 10.5, 28.0], "elements": "O O Si O O O O O O Si Si Si Si O O Si O Si O O O Si Si O O Si O O Si O O O O Si O Si Si O O Si O O O O O O O O Si O O O Si O O O O Si Si Si Si O Si Si O O O O O Si O O Hf O O Hf O Hf Hf O O O Hf Hf O O Hf O Hf O Hf O O O Hf O Hf O O O O O Hf O O O O O O O O O O O O O O O O Hf O O Hf Hf O O O Hf O O Hf Hf O O O Hf O O Hf Hf O Hf Hf Hf O O Be O O Zr O O O Be Zr Zr O Be O Zr O O O Be", "tags": "11001001010010001110111011101010100111100110100101100101011000010011101021212121212121112222221211111221222211121111211111121122221122221221212211111111111111111111", "positions_angstrom": [[1.823, 2.262, 10.046], [4.305, 8.508, 9.698], [0.344, 5.976, 6.014], [9.718, 9.804, 5.203], [4.901, 3.104, 10.6], [4.152, 6.838, 7.701], [7.251, 0.693, 5.087], [8.317, 4.593, 11.157], [0.529, 8.757, 7.322], [6.821, 10.49, 11.128], [0.458, 9.596, 8.694], [3.5, 6.407, 6.274], [6.962, 7.087, 14.519], [6.832, 5.11, 6.564], [0.654, 3.058, 7.746], [5.507, 4.121, 6.433], [6.829, 10.475, 9.528], [8.939, 8.543, 10.746], [8.138, 5.734, 8.873], [6.113, 8.684, 7.707], [4.182, 1.662, 12.588], [4.937, 4.282, 9.45], [7.543, 5.763, 10.331], [4.323, 5.068, 5.818], [10.253, 8.183, 11.664], [1.278, 9.29, 11.798], [8.289, 3.708, 14.381], [5.189, 3.599, 7.941], [0.568, 2.105, 9.058], [5.562, 2.706, 5.561], [4.074, 7.487, 12.21], [8.28, 10.356, 7.291], [2.726, 4.237, 12.846], [6.818, 10.139, 7.974], [4.544, 0.043, 5.171], [5.425, 2.462, 12.025], [6.706, 3.963, 14.418], [5.543, 9.656, 11.672], [9.471, 9.073, 9.315], [5.759, 1.071, 5.724], [3.595, 9.379, 7.322], [1.603, 8.212, 13.183], [9.841, 2.888, 12.483], [9.48, 6.137, 6.944], [3.447, 4.883, 9.571], [8.721, 3.647, 7.295], [3.735, 7.748, 5.312], [1.344, 9.33, 10.072], [0.486, 8.895, 5.688], [9.714, 2.532, 9.902], [7.871, 7.297, 10.759], [1.92, 6.02, 6.492], [4.563, 8.34, 8.126], [10.011, 1.636, 14.791], [1.916, 9.595, 5.243], [5.985, 5.387, 10.069], [0.292, 7.362, 5.118], [4.238, 8.759, 11.28], [9.75, 3.096, 14.093], [8.717, 0.44, 5.819], [3.476, 9.358, 5.693], [0.119, 4.393, 5.536], [10.071, 3.192, 6.53], [9.682, 3.682, 11.08], [9.642, 1.796, 5.818], [0.574, 0.648, 8.318], [2.988, 9.803, 11.771], [0.525, 10.45, 12.673], [6.712, 1.484, 11.718], [8.234, 5.179, 7.432], [8.184, 9.745, 11.572], [5.866, 0.78, 7.32], [6.634, 5.854, 21.386], [6.358, 3.139, 18.413], [4.885, 6.968, 21.095], [6.903, 6.77, 17.588], [6.632, 4.481, 22.858], [4.869, 4.474, 18.812], [1.386, 3.191, 22.486], [8.786, 7.741, 18.278], [3.136, 4.482, 22.857], [6.68, 0.402, 19.235], [8.385, 8.441, 22.482], [2.956, 1.702, 17.115], [1.388, 9.696, 20.899], [3.095, 0.451, 19.261], [8.325, 3.976, 18.74], [10.202, 5.429, 19.172], [3.134, 5.854, 21.384], [3.134, 9.731, 22.858], [10.135, 0.608, 21.382], [10.135, 4.484, 22.859], [3.135, 2.041, 22.913], [6.635, 7.291, 22.911], [1.6, 9.538, 18.773], [1.386, 4.445, 20.902], [3.449, 7.914, 14.149], [0.355, 4.14, 14.615], [3.057, 5.589, 19.256], [1.482, 5.388, 17.143], [6.665, 10.487, 15.341], [8.383, 4.446, 20.903], [8.385, 3.19, 22.486], [8.376, 5.328, 17.248], [10.135, 2.042, 22.91], [3.134, 7.29, 22.908], [4.885, 1.719, 21.096], [10.135, 7.294, 22.91], [6.352, 8.512, 18.432], [10.488, 6.97, 15.375], [6.727, 5.563, 19.302], [8.383, 9.695, 20.898], [8.471, 0.025, 17.04], [3.405, 8.435, 18.747], [8.458, 2.565, 17.19], [3.131, 6.121, 15.159], [8.384, 6.97, 21.094], [8.174, 7.152, 13.47], [10.117, 0.066, 19.131], [6.672, 1.589, 16.812], [3.311, 8.431, 16.123], [1.079, 7.838, 17.922], [10.146, 1.508, 17.501], [6.634, 0.605, 21.385], [4.814, 0.744, 17.28], [3.349, 3.158, 18.477], [10.134, 9.734, 22.852], [1.386, 8.441, 22.482], [4.884, 9.692, 20.901], [1.386, 1.722, 21.095], [8.22, 9.55, 18.804], [1.366, 4.162, 18.769], [4.886, 4.443, 20.9], [6.636, 2.041, 22.912], [6.635, 9.732, 22.857], [4.885, 8.438, 22.484], [10.074, 2.858, 19.085], [8.384, 1.722, 21.094], [3.134, 0.605, 21.386], [2.997, 6.903, 17.273], [1.384, 6.971, 21.093], [4.847, 9.853, 18.787], [10.134, 5.856, 21.386], [4.886, 3.19, 22.484], [4.958, 6.012, 17.43], [3.216, 2.725, 15.502], [5.545, 9.657, 14.63], [4.11, 9.938, 14.122], [0.486, 4.627, 10.863], [9.982, 7.98, 13.809], [1.419, 0.269, 17.184], [6.13, 2.968, 15.565], [7.577, 7.7, 15.919], [10.158, 0.355, 13.89], [10.155, 6.518, 17.262], [2.354, 3.957, 10.933], [5.666, 8.06, 14.343], [8.089, 9.879, 15.595], [1.164, 2.785, 17.224], [2.319, 4.314, 14.731], [9.297, 9.68, 14.587], [5.97, 3.635, 13.012], [6.45, 5.548, 14.776], [3.746, 0.272, 12.894]]}, "structure_after_r2SCAN": {"cell_angstrom": [10.5, 10.5, 28.0], "elements": "O O Si O O O O O O Si Si Si Si O O Si O Si O O O Si Si O O Si O O Si O O O O Si O Si Si O O Si O O O O O O O O Si O O O Si O O O O Si Si Si Si O Si Si O O O O O Si O O Hf O O Hf O Hf Hf O O O Hf Hf O O Hf O Hf O Hf O O O Hf O Hf O O O O O Hf O O O O O O O O O O O O O O O O Hf O O Hf Hf O O O Hf O O Hf Hf O O O Hf O O Hf Hf O Hf Hf Hf O O Be O O Zr O O O Be Zr Zr O Be O Zr O O O Be", "tags": "11001001010010001110111011101010100111100110100101100101011000010011101021212121212121112222221211111221222211121111211111121122221122221221212211111111111111111111", "positions_angstrom": [[1.766, 2.281, 10.064], [4.338, 8.48, 9.698], [0.344, 5.976, 6.014], [9.718, 9.804, 5.203], [4.902, 3.052, 10.595], [4.152, 6.838, 7.701], [7.251, 0.693, 5.087], [8.269, 4.55, 11.19], [0.529, 8.757, 7.322], [6.834, 10.437, 11.141], [0.458, 9.596, 8.694], [3.5, 6.407, 6.274], [7.014, 6.888, 14.255], [6.832, 5.11, 6.564], [0.654, 3.058, 7.746], [5.507, 4.121, 6.433], [6.808, 10.429, 9.542], [8.925, 8.512, 10.688], [8.18, 5.636, 8.904], [6.113, 8.684, 7.707], [4.212, 1.533, 12.589], [4.93, 4.243, 9.456], [7.526, 5.724, 10.331], [4.323, 5.068, 5.818], [10.26, 8.067, 11.538], [1.322, 9.206, 11.712], [8.283, 3.408, 14.25], [5.189, 3.599, 7.941], [0.536, 2.102, 9.043], [5.562, 2.706, 5.561], [4.032, 7.396, 12.149], [8.28, 10.356, 7.291], [2.723, 4.222, 12.804], [6.818, 10.139, 7.974], [4.544, 0.043, 5.171], [5.402, 2.397, 12.011], [6.726, 3.72, 14.419], [5.581, 9.563, 11.723], [9.468, 9.113, 9.302], [5.759, 1.071, 5.724], [3.595, 9.379, 7.322], [1.634, 8.102, 13.083], [9.792, 2.662, 12.349], [9.48, 6.137, 6.944], [3.439, 4.854, 9.568], [8.721, 3.647, 7.295], [3.735, 7.748, 5.312], [1.392, 9.243, 10.012], [0.486, 8.895, 5.688], [9.648, 2.53, 9.815], [7.833, 7.295, 10.654], [1.92, 6.02, 6.492], [4.563, 8.34, 8.126], [9.947, 1.261, 14.615], [1.916, 9.595, 5.243], [5.968, 5.36, 10.068], [0.292, 7.362, 5.118], [4.269, 8.704, 11.263], [9.721, 2.749, 13.959], [8.717, 0.44, 5.819], [3.476, 9.358, 5.693], [0.119, 4.393, 5.536], [10.071, 3.192, 6.53], [9.61, 3.612, 11.047], [9.642, 1.796, 5.818], [0.574, 0.648, 8.318], [3.031, 9.734, 11.733], [0.586, 10.408, 12.495], [6.703, 1.435, 11.714], [8.234, 5.179, 7.432], [8.206, 9.699, 11.57], [5.866, 0.78, 7.32], [6.73, 5.233, 20.934], [6.541, 2.504, 18.241], [4.981, 6.347, 20.643], [6.994, 6.154, 17.105], [6.728, 3.86, 22.406], [5.009, 3.791, 18.384], [1.482, 2.57, 22.034], [8.929, 7.159, 17.831], [3.232, 3.861, 22.404], [6.695, -0.241, 18.719], [8.481, 7.82, 22.03], [3.055, 1.163, 16.643], [1.484, 9.075, 20.447], [3.178, -0.17, 18.751], [8.467, 3.438, 18.34], [10.326, 4.849, 18.744], [3.23, 5.233, 20.931], [3.23, 9.11, 22.406], [10.231, -0.013, 20.93], [10.231, 3.863, 22.406], [3.231, 1.42, 22.46], [6.731, 6.67, 22.458], [1.636, 9.021, 18.349], [1.482, 3.824, 20.45], [3.524, 7.741, 14.066], [0.368, 3.71, 14.517], [3.18, 4.989, 18.841], [1.669, 4.82, 16.791], [6.788, 10.154, 14.974], [8.479, 3.825, 20.451], [8.481, 2.569, 22.033], [8.509, 4.796, 16.813], [10.231, 1.422, 22.458], [3.23, 6.669, 22.456], [4.981, 1.098, 20.643], [10.231, 6.672, 22.458], [6.47, 7.821, 18.101], [10.562, 6.343, 14.975], [6.858, 4.996, 18.835], [8.479, 9.074, 20.446], [8.529, -0.488, 16.709], [3.341, 7.783, 18.698], [8.56, 2.064, 16.823], [3.097, 6.054, 15.049], [8.48, 6.349, 20.642], [8.165, 6.829, 13.173], [10.222, -0.515, 18.704], [6.776, 1.069, 16.568], [4.168, 8.09, 16.358], [1.251, 7.348, 17.34], [10.218, 0.942, 17.059], [6.73, -0.016, 20.933], [4.893, 0.294, 16.858], [3.429, 2.547, 18.099], [10.23, 9.113, 22.399], [1.482, 7.82, 22.03], [4.98, 9.071, 20.449], [1.482, 1.101, 20.643], [8.256, 8.933, 18.385], [1.479, 3.515, 18.363], [4.982, 3.822, 20.448], [6.732, 1.42, 22.459], [6.731, 9.111, 22.405], [4.981, 7.817, 22.032], [10.199, 2.28, 18.684], [8.48, 1.1, 20.642], [3.23, -0.016, 20.934], [3.194, 6.391, 17.185], [1.48, 6.35, 20.641], [4.843, 9.088, 18.1], [10.23, 5.235, 20.934], [4.982, 2.569, 22.032], [5.049, 5.347, 17.071], [3.293, 2.467, 15.211], [5.592, 9.413, 14.4], [4.075, 9.763, 14.136], [0.392, 4.611, 10.913], [10.044, 7.548, 13.575], [1.508, -0.286, 16.681], [6.17, 2.724, 15.563], [7.658, 7.589, 15.597], [10.156, 0.01, 13.7], [10.305, 5.958, 16.892], [2.284, 3.992, 10.911], [5.695, 7.811, 14.04], [8.114, 9.301, 15.306], [1.25, 2.214, 16.81], [2.289, 4.089, 14.701], [9.42, 9.253, 14.346], [5.906, 3.568, 13.033], [6.605, 5.372, 14.83], [3.741, 0.165, 12.893]]}, "run_times": ["melt and quench of 2 cells with the learned potential PET-MAD, 64 runs (164 atoms): 2,131 to 5,766 s each on 4 vCPUs (AMD EPYC, Intel Xeon).", "r²SCAN relaxation, 128 runs (164 atoms): 101 to 643 s each on 16 vCPUs (AMD EPYC, Intel Xeon).", "HSE06 single point, 4 runs (164 atoms): 531 to 794 s each on 16 vCPUs (AMD EPYC, Intel Xeon)."]}